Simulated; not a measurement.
{"formula": "MgIrSb", "space_group": "F-43m", "property": "orbital make-up of the electronic states", "method": {"name": "r²SCAN, with Löwdin's projections of the states", "program": "our DFT code", "known_error": "In our tests on 61 crystals, our DFT code and VASP agreed within 0.05 eV on a centre and 1 point on a share nine times in ten, but another choice of orbitals often changes a share by 10 to 60% of itself, and typically moves a centre by 0.1 eV, or by 0.3 for an early metal's d and 0.7 for a metal's p."}, "notes": ["Our DFT code projects the states on free atoms' orbitals, made orthogonal by Löwdin's method, and our own script averages over energy, so counts and shares are approximate.", "A shell's centre is the mean energy of the middle 80% of its filled states, over all its element's atoms, and its marks are the means around their 10% and 90% points. Its count includes its share of the bonds, so a formally empty shell has one too.", "Energies are from the Fermi level, and states are counted down to −12 eV, or −17 for Sb 5s and Sb 5p. A shell may have gaps between its marks, so its centre is a mean and needn't be a level. Weight in a distant band can pull a mark far out, and the centre too.", "Densities of states are of both spins, and are converged to about 5%, except beside narrow peaks and in dips. Those at the Fermi level are averaged over about 0.1 eV, so beside a steep edge they take in its tail.", "The rest of the states lies in shells that aren't named, such as most elements' outer s, or in no orbital, as between the atoms. Most metals' empty p shells aren't projected on, so their neighbours' counts and shares take in part of that weight.", "These states are calculated without spin–orbit coupling, which would split Ir 5d and Sb 5p."], "caution": "The crystal's structure or ground state is in some doubt; see the notes after the results.", "values": {"filled_shells": {"Ir 5d": {"electrons_per_atom": 8.5, "centre_eV": -2.6, "lower_mark_eV": -4.5, "upper_mark_eV": -1.0}, "Sb 5s": {"electrons_per_atom": 1.7, "centre_eV": -10.15, "lower_mark_eV": -11.1, "upper_mark_eV": -5.4}, "Sb 5p": {"electrons_per_atom": 3.6, "centre_eV": -4.0, "lower_mark_eV": -5.9, "upper_mark_eV": -0.7}}, "states_at_the_fermi_level_per_eV_per_atom": 0.57, "mean_states_per_eV_per_atom_in_ranges_from_the_fermi_level": {"−1.5 to 0 eV": 0.53, "−0.3 to 0 eV": 0.61, "0 to 0.3 eV": 0.54, "0 to 1.5 eV": 0.37}, "shares_at_the_fermi_level_percent": {"Ir 5d": 43, "Sb 5p": 37, "Sb 5s": 3, "the rest": 17}, "states_at_the_fermi_level_per_eV_per_atom_of_its_element": {"Ir 5d": 0.73, "Sb 5s": 0.054, "Sb 5p": 0.63}}, "structure": {"cell": {"a": 6.217}, "sites": [["Mg", "4a", 0, 0, 0], ["Ir", "4c", 0.25, 0.25, 0.25], ["Sb", "4b", 0.5, 0.5, 0.5]], "relaxed_in": "r²SCAN", "starting_structure": "a calculated one, made by putting other elements into a structure from the Materials Project or the Crystallography Open Database and relaxing it with the learned potential PET-OMat"}, "ground_state": {"method": "r²SCAN", "program": "our DFT code", "energy_above_hull_meV_per_atom": 12, "magnetic_order": "none"}, "notes_on_the_results": {"notes": ["Within 1.5 eV of the Fermi level the density of states, per eV and atom and averaged over about 0.1 eV, is highest (0.64) at −0.30 eV. Within 1.5 eV of the Fermi level it is lowest (0.16) at the upper end of that range.", "The remaining notes are on the crystal's structure and ground state.", "The crystal lies 12 meV per atom above another structure of this formula, one from our own calculations in space group Fm-3m."]}, "run_times": {"this_property": ["Our DFT code, r²SCAN single point with density of states (3 atoms, 10×10×10 k-mesh, 18×18×18 k-mesh for the density of states): 14 s on 4 vCPUs (AMD EPYC)."]}}